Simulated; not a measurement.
{"formula": "MnInCrO4", "space_group": "Imma", "property": "altermagnetism and spin splitting", "method": {"name": "r²SCAN+U (U = 1.7 eV on Mn and 1 eV on Cr)", "program": "dft", "known_error": "Its classing of a given order agreed with a second analysis for all 137 antiferromagnets in our tests, so it is as sure as the calculated order and structure."}, "notes": ["These values belong to the calculated collinear order, which may well not be the real one, and another order would have others.", "In the calculated order, spins are parallel out to 3.04 Å, and opposed in all of the Cr–Mn pairs at 3.64 Å and in half at 3.66 Å. The real crystal's pattern can be another.", "The remaining notes are on the crystal's structure and ground state.", "In our tests on oxides, the gap in r²SCAN with a U missed measured ones by 0.5 eV on average, and was about as often too wide as too narrow.", "r²SCAN+U can choose the wrong magnetic order, or give one to a crystal that really has none."], "values": {"is_altermagnet": false, "largest_spin_moment_within_a_sphere_μB": 4.06, "best_other_order_less_best_altermagnet_meV_per_magnetic_atom": -2.9}, "structure": {"cell": {"a": 6.075, "b": 6.29, "c": 8.777}, "sites": [["Mn", "4e", 0, 0.25, 0.6263], ["In", "4a", 0, 0, 0], ["Cr", "4c", 0.25, 0.25, 0.25], ["O", "8h", 0, 0.0344, 0.247], ["O", "8i", 0.2393, 0.25, 0.021]], "relaxed_in": "r²SCAN+U (U = 1.7 eV on Mn and 1 eV on Cr)", "starting_structure": "a calculated one from the Alexandria database"}, "ground_state": {"method": "r²SCAN+U", "program": "dft", "energy_above_hull_meV_per_atom": 36, "magnetic_order": "antiferromagnetic"}, "notes_on_the_results": {"notes": ["It isn't an altermagnet, since a translation takes one spin's atoms to the other's, which makes the two spins' bands the same at every k-point. Of the orders that were searched, the best altermagnet lies 2.9 meV per Mn or Cr atom higher. That compares the best order of each sort on the structure and k-points of the search's rougher runs, and so leaves out what each gains by relaxing."]}}